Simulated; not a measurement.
{"material": "amorphous Ge₁₅Te₇₅Se₁₀", "family": "selector and phase-change alloys", "design": {"base": "Te", "second": "Ge", "second_percent": 15, "third": "Se", "third_percent": 10, "fourth": null, "fourth_percent": 0}, "nominal_atomic_percent": {"Ge": 15.0, "Se": 10.0, "Te": 75.0}, "method": "One cell of this glass, which learned potentials quenched from the melt and DFT then relaxed. One cell's values scatter about the glass's. The melts were cooled under a load, which was chosen to bring six trial glasses near their measured densities. So fast a quench leaves more disorder than a real glass has, and the composition may really crystallise or unmix. VASP then calculated the cells in r²SCAN+rVV10 at one k-point, without spin. A cell counts as relaxed if no force is over 0.15 eV/Å. A learned potential proposes how the ions follow a strain or a field, and directions in which it slides are pinned. That can leave one cell's modulus a fifth too high. The moduli are Voigt's averages, an upper bound. Neighbours are counted within 0.4 Å of the sum of their covalent radii but not across four-membered rings, and their means are over the atoms. The mean bond length averages each kind of bond's median. The formation energy is from the elements' crystals and molecules, whose runs had their own cutoff and k-meshes, with no correction. The electrons' responses are plain r²SCAN's. The spectrum is of independent electrons on a finer mesh, with the empty bands raised by HSE06's shift. Tauc's line is fitted where α is 100,000 to 400,000 per cm. The index is at 1550 nm, from that spectrum alone. The index leaves out the defects' absorption, below the Tauc gap or under 0.25 eV in r²SCAN. A nearly gapless cell's index can be a fifth from the others'.", "check_against_measurements": {"summary": "Against measurements on chalcogenide films and glasses, this method's mean error, and its root-mean-square error in a change, were: density 3% low and 4% (32 cases, and 1 with no value); Young's modulus 14% low and 20% (32 cases); index 7% high and 11% (18 cases); dielectric constant κ 4% high and 24% (8 cases, and 2 with no value); Tauc gap 22% low and 29% (27 cases). Over amorphous materials of all sorts, they were 1% high and 2% for 50 bond lengths, and 1% high and 13% for 53 coordination numbers. Between like materials the Tauc gap did no better than predicting no change. There were too few cases to judge dielectric constant κ. No formation energy or thermal conductivity was compared.", "properties": {"density": {"bar": "met", "least_change_taken_as_resolved": "10%"}, "Young's modulus": {"bar": "missed, with an error in a change of 20%, against a bar of 13% and 44% for predicting no change", "least_change_taken_as_resolved": "22%"}, "refractive index": {"bar": "missed, with an error in a change of 11%, against a bar of 3.5% and 22% for predicting no change", "least_change_taken_as_resolved": "13%"}, "mean bond length": {"bar": "missed, with an error in a change of 2.7% among films, against a bar of 2% and 22% for predicting no change", "least_change_taken_as_resolved": "4%"}, "mean coordination number": {"bar": "missed, with an error in a change of 13% (15% among films), against a bar of 10% and 69% for predicting no change", "least_change_taken_as_resolved": "17%"}}, "failed": {"Tauc gap, between like materials": "an error in a change of 29%, against a bar of 9% and 24% for predicting no change"}}, "atoms_in_the_cell": {"Ge": 15, "Se": 10, "Te": 75}, "density_g_per_cm3": 5.368, "youngs_modulus_gpa": 18.801, "mean_coordination": 2.4, "mean_bond_length_angstrom": 2.686, "formation_energy_ev_per_atom": 0.05, "bulk_modulus_gpa": 13.778, "shear_modulus_gpa": 7.387, "failures": [], "structure_from_the_learned_potential": {"cubic_cell_side_angstrom": 15.084, "positions_angstrom": {"Ge": [[3.677, 2.982, 11.482], [2.081, 14.31, 5.294], [5.626, 8.089, 0.24], [8.483, 5.557, 14.771], [12.036, 4.511, 3.263], [1.097, 4.996, 10.07], [8.774, 9.196, 1.585], [3.943, 0.325, 2.073], [1.129, 10.382, 4.748], [10.72, 12.51, 10.665], [7.364, 10.817, 9.281], [3.564, 3.429, 0.084], [0.562, 8.685, 8.116], [2.449, 0.181, 13.588], [10.635, 10.709, 13.667]], "Se": [[0.559, 10.835, 7.113], [2.678, 5.478, 0.978], [10.598, 12.984, 13.006], [6.457, 5.941, 0.845], [5.112, 2.354, 1.532], [1.356, 3.428, 11.804], [7.252, 9.833, 14.921], [3.946, 0.62, 11.733], [4.838, 4.084, 13.247], [1.634, 2.088, 14.808]], "Te": [[3.042, 0.169, 7.539], [8.992, 14.199, 5.967], [4.372, 9.006, 2.294], [0.741, 3.853, 7.758], [14.384, 12.07, 3.697], [11.071, 1.09, 10.289], [12.093, 12.123, 7.441], [8.841, 14.07, 9.629], [4.418, 7.88, 13.061], [1.095, 7.15, 4.36], [6.321, 7.463, 7.401], [10.828, 4.311, 8.967], [6.968, 6.066, 4.675], [10.76, 10.892, 1.207], [13.157, 3.875, 5.508], [11.435, 14.901, 6.936], [5.666, 13.978, 3.457], [8.945, 3.156, 0.587], [8.704, 9.461, 12.405], [13.42, 7.32, 8.084], [0.652, 4.395, 4.088], [1.729, 0.829, 3.293], [4.959, 3.853, 9.389], [0.414, 14.188, 12.353], [8.511, 14.179, 0.106], [12.829, 9.612, 12.808], [4.907, 9.641, 6.258], [14.292, 6.645, 10.881], [4.205, 6.027, 3.838], [10.127, 6.754, 5.862], [13.631, 8.156, 5.199], [14.868, 9.76, 1.663], [9.993, 10.053, 9.871], [14.523, 11.146, 14.397], [14.719, 14.006, 5.953], [12.321, 4.564, 13.892], [11.2, 6.103, 11.705], [0.99, 9.386, 10.556], [13.465, 2.525, 10.872], [6.538, 3.529, 5.854], [6.796, 11.626, 6.808], [1.343, 6.542, 14.093], [9.744, 13.124, 3.519], [13.163, 12.816, 9.967], [11.954, 7.194, 3.101], [13.597, 0.603, 13.605], [11.501, 10.945, 4.577], [5.726, 0.464, 6.897], [3.673, 11.977, 12.131], [9.572, 3.679, 3.275], [7.024, 9.345, 3.684], [3.77, 3.687, 5.331], [3.219, 12.118, 4.474], [2.379, 6.946, 7.21], [10.249, 7.264, 0.462], [2.359, 11.677, 9.618], [3.257, 6.447, 9.926], [10.42, 2.955, 6.524], [7.676, 2.446, 12.619], [13.918, 6.516, 0.097], [9.078, 6.43, 8.475], [3.512, 13.632, 0.199], [6.53, 0.007, 13.575], [11.847, 0.949, 2.15], [14.827, 1.431, 8.724], [9.228, 9.451, 5.812], [8.421, 5.614, 12.157], [6.831, 12.712, 10.977], [6.031, 8.724, 9.977], [10.351, 1.691, 12.868], [6.537, 1.466, 9.348], [13.386, 14.125, 0.916], [7.897, 0.344, 2.532], [13.398, 3.199, 1.425], [2.605, 9.927, 13.638]]}}, "structure_relaxed_by_dft": {"cubic_cell_side_angstrom": 15.243, "positions_angstrom": {"Ge": [[3.717, 3.012, 11.588], [2.04, 14.325, 5.309], [5.673, 8.096, 0.206], [8.586, 5.571, 14.984], [12.203, 4.522, 3.372], [1.21, 5.108, 10.119], [8.785, 9.245, 1.556], [3.92, 0.273, 2.022], [0.954, 10.485, 4.771], [10.778, 12.744, 10.831], [7.404, 11.074, 9.441], [3.577, 3.364, 0.0], [0.524, 8.811, 8.13], [2.434, 0.175, 13.589], [10.744, 10.848, 13.827]], "Se": [[0.405, 10.978, 7.142], [2.644, 5.391, 0.91], [10.677, 13.133, 13.186], [6.513, 5.957, 0.843], [5.114, 2.301, 1.49], [1.445, 3.655, 11.972], [7.322, 9.793, 14.959], [3.945, 0.631, 11.743], [4.942, 3.996, 13.38], [1.625, 2.054, 14.846]], "Te": [[3.02, 15.115, 7.61], [9.073, 14.485, 6.09], [4.451, 9.181, 2.173], [0.845, 3.786, 7.872], [14.413, 12.179, 3.66], [11.259, 1.12, 10.439], [12.122, 12.384, 7.535], [8.916, 14.335, 9.805], [4.403, 7.852, 13.208], [1.123, 7.354, 4.336], [6.375, 7.686, 7.605], [11.125, 4.556, 9.215], [6.948, 6.113, 4.698], [10.775, 10.969, 1.24], [13.404, 3.872, 5.598], [11.57, 15.187, 6.98], [5.621, 14.075, 3.44], [9.059, 3.16, 0.647], [8.86, 9.554, 12.462], [13.644, 7.215, 8.236], [0.954, 4.563, 4.104], [1.765, 0.8, 3.368], [4.997, 3.928, 9.508], [0.361, 14.344, 12.382], [8.505, 14.323, 0.193], [13.005, 9.867, 12.963], [4.987, 9.842, 6.454], [14.494, 6.707, 10.928], [4.251, 5.901, 3.827], [10.089, 6.748, 5.999], [13.794, 8.137, 5.22], [14.99, 9.967, 1.616], [10.018, 10.32, 9.934], [14.757, 11.386, 14.507], [14.818, 14.063, 5.945], [12.545, 4.587, 14.171], [11.348, 6.193, 11.954], [0.952, 9.449, 10.617], [13.657, 2.56, 10.939], [6.64, 3.613, 5.926], [6.936, 11.794, 6.914], [1.36, 6.673, 14.303], [9.764, 13.225, 3.685], [13.211, 12.942, 10.036], [12.104, 7.212, 3.187], [13.748, 0.549, 13.777], [11.497, 11.067, 4.634], [5.652, 0.554, 6.918], [3.778, 11.964, 12.212], [9.707, 3.728, 3.318], [7.056, 9.375, 3.693], [3.833, 3.721, 5.457], [3.149, 12.126, 4.441], [2.429, 7.182, 7.203], [10.325, 7.321, 0.517], [2.352, 11.766, 9.755], [3.325, 6.614, 9.907], [10.849, 3.143, 6.683], [7.888, 2.468, 12.775], [14.048, 6.65, 0.091], [9.153, 6.46, 8.639], [3.521, 13.797, 0.061], [6.604, 0.068, 13.736], [11.996, 0.947, 2.076], [0.186, 1.408, 9.132], [9.26, 9.48, 5.84], [8.609, 5.647, 12.353], [6.941, 12.976, 11.192], [6.123, 8.944, 10.16], [10.526, 1.648, 13.061], [6.525, 1.501, 9.363], [13.48, 14.172, 0.864], [7.819, 0.339, 2.577], [13.601, 3.205, 1.536], [2.662, 9.943, 13.764]]}}, "run_times": ["melt and quench on a learned NEP in LAMMPS, and an anneal on PET-MAD-S 1.6, 6 runs (100 atoms): 902 to 1,814 s each on 4 vCPUs (AMD EPYC).", "r²SCAN+rVV10 relaxation in VASP, 6 runs (100 atoms): 1,086 to 2,111 s each on 16 vCPUs (AMD EPYC, Intel Xeon).", "a step, with no result, 4 runs: 59 to 139 s each on 16 vCPUs (AMD EPYC, Intel Xeon).", "r²SCAN+rVV10 elastic constants in VASP, 6 runs (100 atoms): 976 to 1,600 s each on 16 vCPUs (AMD EPYC, Intel Xeon).", "HSE06 levels in VASP, 4 runs (100 atoms): 128 to 281 s each on 16 vCPUs (AMD EPYC).", "r²SCAN optical spectrum in VASP, 4 runs (100 atoms): 558 to 994 s each on 16 vCPUs (AMD EPYC, Intel Xeon)."]}